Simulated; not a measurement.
{"formula": "AgCrOF4", "space_group": "P-1", "property": "relaxed structure and formation energy", "method": {"name": "r²SCAN+U (U = 1 eV on Cr)", "program": "dft", "known_error": "On oxides and halides with a U in our tests, it missed measured formation enthalpies by 0.03 eV per atom and volumes by 1% on average. Its competing phases and elements may have used any of our builds. Put on one zero, their energies agreed within 0.13 meV per atom in nine of ten, but about one magnetic run in fifty ended in another state."}, "notes": ["A learned potential took the relaxation's first steps, and DFT finished it. No distortion of lower symmetry was looked for, except any that an order of spins or orbitals brings, so the crystal may be unstable against one.", "The hull is built from a list of measured and predicted phases of these elements, in the same method. Most of those were relaxed by a learned potential and then loosely by DFT, which in a few left the potential's cell as it was.", "The energies of the metals with a U, and of O₂, F₂ and Cl₂, each have a shift that is fitted to measured formation enthalpies.", "In our tests on fluorides of Cr and Co, the method favoured the metal's higher valence by about 0.2 eV per metal atom, which bears on the energy above the hull.", "The states at the Fermi level are averaged over about 0.1 eV.", "A label such as F1 counts that element's sites, in the structure's order.", "The formation energy is relative to fcc Ag, Cr's fitted energy, O₂'s fitted energy and F₂'s fitted energy.", "Our list of phases has no other structure of this formula, so none was compared.", "r²SCAN+U can choose the wrong magnetic order, or give one to a crystal that really has none."], "caution": "Some of these results are doubtful; see the notes after them.", "values": {"formation_energy_eV_per_atom": -1.965, "energy_above_hull_meV_per_atom": 131, "band_gap_eV": 0.0, "states_at_fermi_level_per_eV_per_atom": 0.32, "unenhanced_sommerfeld_coefficient_mJ_per_K2_per_mol_of_atoms": 0.74, "density_g_per_cm3": 4.67, "volume_Å3_per_atom": 12.8, "magnetic_order": "ferrimagnetic", "kind_of_order_is_decided_in_this_method": true, "net_moment_μB_per_formula_unit": 1.0, "dimensions_of_bonding": 3, "is_polar": false, "nearest_neighbours_Å": {"Cr–O": 1.78, "Cr–F": 1.87, "Ag–F": 2.1}, "neighbours": {"Ag": "6 F (2 at 2.10, 2 at 2.19 and 2 at 2.55 Å) [AgF₆ octahedron, uneven bonds, angles 82 to 98°]", "Cr": "2 O at 1.78 Å and 4 F (2 at 1.87 and 2 at 1.90 Å) [CrO₂F₄ octahedron]", "O": "2 Cr at 1.78 Å (180° apart)", "F1": "1 Cr at 1.87 Å and 1 Ag at 2.10 Å (Cr–F–Ag 145°)", "F2": "1 Cr at 1.90 Å and 2 Ag at 2.19 and 2.55 Å"}, "shortest_distances_of_other_pairs_Å": {"Ag–Ag": 3.56, "Cr–Cr": 3.56, "Ag–Cr": 3.67}, "lowest_mixture_of_other_formulas": [{"formula": "Ag2CrF5", "space_group": "C2/c", "share_of_atoms": 0.571, "formation_energy_eV_per_atom": -2.145, "structure_is_from": "Alexandria"}, {"formula": "CrF3", "space_group": "R-3c", "share_of_atoms": 0.286, "formation_energy_eV_per_atom": -3.044, "structure_is_from": "the Materials Project"}, {"formula": "O2", "share_of_atoms": 0.143}], "energy_above_that_mixture_meV_per_atom": 131}, "structure": {"cell": {"a": 3.562, "b": 5.16, "c": 5.405, "alpha": 78.73, "beta": 76.14, "gamma": 69.4}, "sites": [["Ag", "1a", 0, 0, 0], ["Cr", "1h", 0.5, 0.5, 0.5], ["O", "1g", 0, 0.5, 0.5], ["F", "2i", 0.2801, 0.8305, 0.6534], ["F", "2i", 0.5177, 0.7135, 0.1706]], "relaxed_in": "r²SCAN+U (U = 1 eV on Cr)", "before_relaxation": {"source": "a calculated one, made by putting other elements into a structure from the Materials Project or the Crystallography Open Database and relaxing it with the learned potential PET-OMat", "space_group": "P-1", "cell": {"a": 3.634, "b": 5.284, "c": 5.506, "alpha": 79.94, "beta": 78.64, "gamma": 70.11}, "sites": [["Ag", "1a", 0, 0, 0], ["Cr", "1h", 0.5, 0.5, 0.5], ["O", "1g", 0, 0.5, 0.5], ["F", "2i", 0.2944, 0.8188, 0.6657], ["F", "2i", 0.4965, 0.7237, 0.1798]]}}, "notes_on_the_results": {"notes": ["Through its 6 F, Ag shares edges with 2 Ag, and corners with 6 Cr. Through its 2 O and 4 F, Cr shares corners with 6 Ag and 2 Cr (Cr–O–Cr 180°).", "Occupations of the d shells' natural orbitals, out of 1 for each spin, with U = 1 eV on Cr: Cr, majority 0.94, 0.74, 0.73, 0.37, 0.29 and minority 0.31, 0.25, 0.17, 0.16, 0.12.", "The electrons with a U may settle in several states, and this is the lowest that a search found in this cell.", "The crystal comes out as a metal with its U, which suits insulators: a U favours moments, and an order of charges or orbitals that would open a gap can be missed."]}, "run_times": {"relaxation_and_ground_state": ["r²SCAN+U single point, 13 runs (7 atoms): from 4 s (60 k-points, spin-polarised, light settings) to 14 s (108 k-points, spin-polarised) on 4 vCPUs (AMD EPYC), summing to 2.0 min.", "r²SCAN+U single point, 32 runs (spin-polarised): from 5 s (7 atoms, 336 k-points, light settings) to 96 s (28 atoms, 288 k-points) on 16 vCPUs (AMD EPYC), summing to 7.7 min.", "r²SCAN+U search for the lowest filling of the orbitals, 2 runs (7 atoms, 36 k-points, spin-polarised, light settings): 8 to 18 s each on 4 vCPUs (AMD EPYC).", "r²SCAN+U relaxation, 3 runs (spin-polarised): from 18 s (7 atoms, 432 k-points, 8 steps) to 63 s (28 atoms, 108 k-points, 7 steps) on 16 vCPUs (AMD EPYC), summing to 1.7 min.", "r²SCAN+U single point with band energies, 3 runs (7 atoms, 1,152 k-points, spin-polarised): from 19 s (bands at 30 k-points) to 39 s (bands at 1,222 k-points) on 16 vCPUs (AMD EPYC), summing to 78 s.", "Together these used 3.0 vCPU-hours."]}}